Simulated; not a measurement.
{"formula": "Na2LiBiCl6", "space_group": "R3", "property": "band gap", "method": {"name": "HSE06, without phonons or spin–orbit coupling, but for the values that name the coupling", "program": "dft", "known_error": "In our tests on 56 compounds of Tl, Pb or Bi, HSE06 without spin–orbit coupling missed the measured gap by 0.5 eV on average, and was usually too wide."}, "notes": ["The change that spin–orbit coupling makes to the gap is from HSE06 made self-consistent with it.", "In our tests on 16 gaps under 4 eV, HSE06 with the coupling was 0.2 eV narrower than measured on average, and it can be 1 eV narrower in an ionic crystal.", "Coordinates of k are in the reciprocal axes of the conventional cell."], "structure": {"cell": {"a": 6.827, "c": 18.246}, "sites": [["Na", "3a", 0, 0, 0], ["Na", "3a", 0, 0, 0.498], ["Li", "3a", 0, 0, 0.2048], ["Bi", "3a", 0, 0, 0.6971], ["Cl", "9b", 0.0331, 0.691, 0.2692], ["Cl", "9b", 0.0438, 0.3576, 0.7734]], "relaxed_in": "r²SCAN+rVV10", "starting_structure": "a calculated one from the Alexandria database"}, "values": {"band_gap_eV": 5.04, "gap_type": "indirect", "valence_top_at": "zone-boundary point k = (0, 0.5, 1)", "conduction_bottom_at": "zone-boundary point k = (0, 0, 1.5)", "least_direct_gap_eV": 5.08, "least_direct_gap_at": "zone-boundary point k = (0, 0, 1.5)", "band_gap_with_spin_orbit_eV": 3.78, "least_direct_gap_with_spin_orbit_eV": 3.96}, "ground_state": {"method": "r²SCAN+rVV10", "program": "dft", "energy_above_hull_meV_per_atom": 14, "band_gap_eV": 4.49, "band_gap_with_spin_orbit_eV": 3.24, "magnetic_order": "none"}, "run_times": {"this_property": ["HSE06 single point with band energies, 2 runs (10 atoms): 13 s (25 k-points, bands at 5 k-points) and 18 s (16 k-points, bands at 3 k-points) on 16 vCPUs.", "HSE06+SOC single point with band energies (10 atoms, 16 k-points, bands at 3 k-points): 2.9 min on 16 vCPUs (Intel Xeon).", "Together these used 55 vCPU-minutes."]}}